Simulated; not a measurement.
{"title": "HF breaking its H–F bond, on bare Ru(10-10)", "sort": "an etchant's dissociation", "process": "chemical etching, by neutral molecules or atoms in a vacuum, with no ions, light or solvent", "equation": "the surface + HF(g) → F (on 1 Ru) + H (on 3 Ru)", "notation": "A star marks an atom that is bound to the rest of the solid, a dot a dangling bond, and (g) one molecule or atom in the gas.", "surface": "bare Ru(10-10). The search for paths began from the prepared form, but the energies count from one that was found later, and that r²SCAN+rVV10 puts 0.06 eV lower (with the same bonds).", "molecules": ["HF, hydrogen fluoride"], "series": [{"series": "A molecule breaks one of its bonds on a bare surface (the surface: bare Ru(10-10))", "what_changes": "the etchant", "here": "HF"}, {"series": "A molecule breaks one of its bonds on a bare surface (the etchant: HF)", "what_changes": "the surface and its site", "here": "bare Ru(10-10)"}], "method": {"slab": "The slab was cut from the bulk crystal, with 8 atomic layers. The lowest 4 are held at the bulk's places. For this record DFT relaxed all but the 32 held atoms of the slab's 64 (Ru₆₄), in a periodic cell of 10.79 by 10.07 Å at 122° (0.92 nm²) that is 22.5 Å high.", "dft": "Plane-wave PAW DFT, with a cutoff of 570 eV (around which the plane waves fade out), a 3×3 mesh of k-points centred on Γ, Gaussian smearing of 0.2 eV and a dipole correction. Each gas is one molecule in a box, at the same cutoff. Structures were converged on r²SCAN+rVV10's own forces, to 0.03 eV/Å unless a doubt says otherwise, by our optimiser, in which a learned potential only chooses the next point. Each energy is then a single point with a search for lower electronic states, magnetic ones included. The values in rev-vdW-DF2 and RPBE are such single points on r²SCAN+rVV10's structures, and not those methods' own minima or saddles. RPBE has no dispersion term, so can put a state that dispersion binds, as it does a large adsorbed molecule, far too high.", "search": "Paths were searched with the potential PET-MAD (PET-MAD-S 1.6, learned from r²SCAN without spin), with D3(BJ) added. From 4 choices of reacting atoms it relaxed 104 poses with the bonds half made, tried to climb from 10 of them to saddles, and drove the bonds from 10 other starts, and found 20 paths, repeats included. 5 of the lowest paths were then tried in DFT. The record gives one that runs downhill from the gas if there is one, and otherwise the lowest, preferring those without side reactions. Each saddle has a negative curvature in DFT, and was followed down on both sides. A lower path, or another reaction altogether, may exist. Any barrier between the gas and the path's start wasn't searched for in DFT. Beside those counts, a second search from 30 new starts, with another learned potential, offered DFT two further paths. The path that is given came from it. DFT also relaxed another form of the surface before the step, which this case's own runs had met. The lowest product was sought from poses of the whole gas, and then by 397 relaxations in another learned potential, with the fragments set down at random sites or as in like cases' products. DFT relaxed 4 of the forms that those searches gave. The times that are listed leave out those searches' runs on the potentials.", "zero_point_terms": "They are harmonic, from the vibrations of 4 atoms at and around the reacting bonds, with all the others held."}, "known_errors": ["This sort of step hasn't been checked against measurements. Where 17 saddles from the same search were set against experiments, mostly for small molecules on silicon and metals, r²SCAN+rVV10's energy from the gas was off by 0.38 eV on average (70% of their mean size), and too low in 16. In a related check of 14 measured bonds of H, O, Cl and I atoms to metals, r²SCAN+rVV10 overbound by a mean 12% (28% in the four with a halogen), where RPBE erred by 5%.", "In a random 44 steps with a whole barrier, a harder search from another seed moved that by a mean 0.04 eV (3%), and lowered no highest saddle by over 0.05 eV, but in two it found only a barrier 0.3 or 0.5 eV (5 or 48%) higher. Of eight with a partial or stray path, it lowered one by 1.05 eV (75% of those barriers' mean). Of 11 with no barrier, it gave a saddle in one. ", "Energies are electronic ones, extrapolated to no smearing, with no zero-point, thermal or entropy terms and no spin–orbit coupling. They hold for this slab and coverage, and the slab's size wasn't varied for this case."], "doubts": ["Some of these results are doubtful; see the notes after them."], "reacting_bonds": {"mechanism_searched": "One H–F bond parts. The halves were drawn towards open atoms of the surface, but are free to end anywhere, or to part further.", "site_and_mechanism": "with F drawn to Ru and H to Ru", "bonds_to_break": ["F65–H66"], "pairs_that_the_search_drew_together": ["Ru49–F65", "Ru51–H66"]}, "outcome": "One saddle was found on the path. The lowest product found is F (on 2 Ru) + H (on 3 Ru).", "values": [{"quantity": "barrier", "definition": "The energy of the saddle less that of the path's start.", "eV": {"r²SCAN+rVV10": 0.31, "rev-vdW-DF2": 0.26, "RPBE": 0.39}, "agreement": "The slab's 2 methods with dispersion span 0.05 eV, or 16% of r²SCAN+rVV10's value.", "zero_point_term_to_add_eV": {"r²SCAN+rVV10": -0.17}}, {"quantity": "saddle's energy from the gas", "definition": "The energy of the saddle less that of the reactants apart. It's negative where the saddle lies below the gas's level.", "eV": {"r²SCAN+rVV10": -0.16, "rev-vdW-DF2": -0.09, "RPBE": 0.32}, "agreement": "The slab's 2 methods with dispersion agree on the sign, and span 0.07 eV, or 44% of r²SCAN+rVV10's value. RPBE, without dispersion, has the opposite sign to r²SCAN+rVV10.", "zero_point_term_to_add_eV": {"r²SCAN+rVV10": -0.13}}, {"quantity": "reverse barrier", "definition": "The energy of the saddle less that of the path's end.", "eV": {"r²SCAN+rVV10": 0.98, "rev-vdW-DF2": 0.9, "RPBE": 0.95}, "agreement": "The slab's 2 methods with dispersion span 0.08 eV, or 8% of r²SCAN+rVV10's value.", "zero_point_term_to_add_eV": {"r²SCAN+rVV10": -0.07}}, {"quantity": "adsorption energy", "definition": "The energy of the path's start less that of the reactants apart. It's negative where the gas binds, before it reacts. Only places near the reacting sites were searched.", "eV": {"r²SCAN+rVV10": -0.46, "rev-vdW-DF2": -0.35, "RPBE": -0.06}, "agreement": "The slab's 2 methods with dispersion agree on the sign, and span 0.11 eV, or 24% of r²SCAN+rVV10's value. RPBE, without dispersion, has the same sign as r²SCAN+rVV10.", "zero_point_term_to_add_eV": {"r²SCAN+rVV10": 0.04}}, {"quantity": "reaction energy", "definition": "The energy of the path's end less that of the reactants apart. It's negative where the step releases energy. The product is the minimum in which this path ends, and may not be the lowest.", "eV": {"r²SCAN+rVV10": -1.13, "rev-vdW-DF2": -0.99, "RPBE": -0.63}, "agreement": "The slab's 2 methods with dispersion agree on the sign, and span 0.14 eV, or 12% of r²SCAN+rVV10's value. RPBE, without dispersion, has the same sign as r²SCAN+rVV10.", "zero_point_term_to_add_eV": {"r²SCAN+rVV10": -0.06}}, {"quantity": "reaction energy to the lowest product found", "definition": "The energy of the same bond's splitting, to the lowest product of a separate search over sites and conformers, which a learned potential proposed and DFT relaxed. No path to that product was calculated. This case's series take this value. In it F65 is bonded to Ru62 and Ru64; H66 is bonded to Ru63, Ru57 and Ru49.", "eV": {"r²SCAN+rVV10": -1.39, "rev-vdW-DF2": -1.21, "RPBE": -0.78}, "agreement": "The slab's 2 methods with dispersion agree on the sign, and span 0.18 eV, or 13% of r²SCAN+rVV10's value. RPBE, without dispersion, has the same sign as r²SCAN+rVV10."}], "rate_constants": {"about": "log₁₀ of rates in s⁻¹ over one saddle at one site, by harmonic transition-state theory. Each takes its method's energies, and r²SCAN+rVV10's quantum vibrations of the atoms that the zero-point terms cover, with those under 50 cm⁻¹ raised to that. The spread is that of the methods with dispersion. It isn't the whole error, since tunnelling, other paths, anharmonic motion and the other atoms' entropy are left out. None is given where a barrier is too low for the theory, or from a molecule that the method binds by under 3kT. They haven't been checked against measurements, and aren't rates of growth or etching.", "tables": [{"of": "From the gas over the saddle. It's for a free site and an ideal gas at 1 Torr, and holds while adsorbed molecules mostly desorb again. None is given where they would mostly fill the site.", "rates": [{"celsius": 600, "log10_per_second": {"r²SCAN+rVV10": 4.9, "rev-vdW-DF2": 4.5, "RPBE": 2.1}, "spread_in_decades": 0.4}]}, {"of": "From the path's start over the saddle. The molecule can desorb instead, so this doesn't rank gases by how readily they react.", "rates": [{"celsius": 25, "log10_per_second": {"r²SCAN+rVV10": 9.6, "rev-vdW-DF2": 10.5, "RPBE": null}, "spread_in_decades": 0.9}, {"celsius": 250, "log10_per_second": {"r²SCAN+rVV10": 10.7, "rev-vdW-DF2": 11.2, "RPBE": null}, "spread_in_decades": 0.5}, {"celsius": 600, "log10_per_second": {"r²SCAN+rVV10": 11.3, "rev-vdW-DF2": 11.6, "RPBE": null}, "spread_in_decades": 0.3}]}, {"of": "Backwards from the path's end over the saddle.", "rates": [{"celsius": 25, "log10_per_second": {"r²SCAN+rVV10": -3.0, "rev-vdW-DF2": -1.7, "RPBE": -2.6}, "spread_in_decades": 1.3}, {"celsius": 250, "log10_per_second": {"r²SCAN+rVV10": 3.8, "rev-vdW-DF2": 4.5, "RPBE": 4.0}, "spread_in_decades": 0.7}, {"celsius": 600, "log10_per_second": {"r²SCAN+rVV10": 7.4, "rev-vdW-DF2": 7.9, "RPBE": 7.6}, "spread_in_decades": 0.5}]}]}, "notes": ["In rev-vdW-DF2 the atoms' moments differ much from r²SCAN+rVV10's in the surface before the step, the path's start, the saddle and the path's end.", "In RPBE the atoms' moments differ much from r²SCAN+rVV10's in the surface before the step, the path's start, the saddle and the path's end."], "states": {"about": "All of these are r²SCAN+rVV10's, unless a key names another method. An atom's number is its place in the cell, and a bonded neighbour is any atom within about 1.3 times the sum of the covalent radii, which at a saddle can be a mere contact. Energies count from the surface before the step, with any arriving gas far away. An imaginary wavenumber is from DFT's curvature along a direction that the optimiser's model gave, so its size is a lower limit. Stiff vibrations are the harmonic ones above 1300 cm⁻¹, of the atoms around the reacting bonds alone. Atoms' moments are Hirshfeld's. Where a molecule has no bound empty level, its LUMO is a state of its box. A d band's centre is taken from 10 eV below the Fermi level to 5 eV above. The dipole is the whole cell's, and is positive where its positive end is on top.", "in_order": [{"state": "the surface before the step", "is": "a minimum", "bonded_neighbours_Å": {"Ru49": "10 Ru at 2.61 to 2.70", "Ru51": "10 Ru at 2.61 to 2.70"}, "bader_charges_e": {"Ru49": -0.03, "Ru51": -0.03}, "moments_muB": {"cell": 0.0, "Ru49": 0.0, "Ru51": 0.0}, "work_function_eV": 4.86, "d_band_centres_from_the_fermi_level_eV": {"Ru49": -1.85, "Ru51": -1.85}, "cell's_moment_by_method_muB": {"r²SCAN+rVV10": 0.0, "rev-vdW-DF2": 0.0, "RPBE": 0.0}, "dipole_e_Å": 0.01}, {"state": "the arriving gas", "is": "a molecule of HF", "lengths_Å": {"F65–H66": 0.92}, "stiff_vibrations_per_cm": [4095], "bonded_neighbours_Å": {"F65": "H66 0.92", "H66": "F65 0.92"}, "bader_charges_e": {"F65": -0.72, "H66": 0.72}, "homo_lumo_gap_eV": {"r²SCAN+rVV10": 9.73}}, {"state": "the path's start", "is": "a minimum", "energy_eV": -0.46, "lengths_Å": {"F65–H66": 0.95, "Ru49–F65": 3.46, "Ru51–H66": 2.89}, "stiff_vibrations_per_cm": [3474], "bonded_neighbours_Å": {"Ru49": "10 Ru at 2.60 to 2.71", "Ru51": "10 Ru at 2.60 to 2.71", "F65": "H66 0.95, Ru57 2.40", "H66": "F65 0.95"}, "bader_charges_e": {"Ru49": -0.06, "Ru51": -0.06, "F65": -0.75, "H66": 0.7, "sum over the atoms from the gas": -0.06}, "moments_muB": {"cell": -0.41, "Ru49": 0.0, "Ru51": 0.0, "F65": 0.01, "H66": 0.0}, "work_function_eV": 4.9, "dipole_e_Å": -0.01, "other_bonds_since_the_reactants": "Ru57–F65 formed"}, {"state": "the saddle", "is": "a saddle", "energy_eV": -0.16, "lengths_Å": {"F65–H66": 1.25, "Ru49–F65": 2.94, "Ru51–H66": 2.2}, "imaginary_wavenumber_per_cm": 1220, "bonded_neighbours_Å": {"Ru49": "10 Ru at 2.59 to 2.75", "Ru51": "10 Ru at 2.59 to 2.75", "F65": "H66 1.25, Ru57 2.13", "H66": "F65 1.25"}, "bader_charges_e": {"Ru49": 0.02, "Ru51": 0.02, "F65": -0.67, "H66": 0.25, "sum over the atoms from the gas": -0.42}, "moments_muB": {"cell": -1.05, "Ru49": -0.03, "Ru51": -0.03, "F65": 0.01, "H66": 0.0}, "work_function_eV": 5.08, "dipole_e_Å": -0.1, "other_bonds_since_the_reactants": "Ru57–F65 formed"}, {"state": "the path's end", "is": "a minimum", "energy_eV": -1.13, "lengths_Å": {"F65–H66": 2.78, "Ru49–F65": 3.56, "Ru51–H66": 1.96}, "stiff_vibrations_per_cm": [1316], "bonded_neighbours_Å": {"Ru49": "H66 1.96, 10 Ru at 2.60 to 2.73", "Ru51": "H66 1.96, 10 Ru at 2.60 to 2.73", "F65": "Ru57 1.90", "H66": "Ru64 1.79, Ru51 1.96, Ru49 1.96"}, "bader_charges_e": {"Ru49": 0.06, "Ru51": 0.06, "F65": -0.61, "H66": -0.24, "sum over the atoms from the gas": -0.85}, "moments_muB": {"cell": -1.25, "Ru49": -0.06, "Ru51": -0.06, "F65": 0.04, "H66": 0.0}, "work_function_eV": 5.29, "dipole_e_Å": -0.21, "other_bonds_since_the_reactants": "Ru49–H66, Ru57–F65 and Ru64–H66 formed"}]}, "structures": {"about": "Positions in Å of the reacting groups and the atoms that hold them, with the vacuum along +z. The minima and saddles are r²SCAN+rVV10's. The slab is periodic in its plane, so two bonded atoms may be printed a cell apart.", "the path's start": "Ru49 4.04 5.31 13.00; Ru51 6.75 5.31 13.00; Ru57 5.39 7.44 13.71; Ru64 5.39 3.19 13.70; F65 5.39 6.55 15.94; H66 5.39 5.69 15.53", "the saddle": "Ru49 4.02 5.31 12.99; Ru51 6.77 5.31 12.99; Ru57 5.39 7.45 13.75; Ru64 5.39 3.24 13.70; F65 5.39 6.16 15.45; H66 5.39 5.16 14.70", "the path's end": "Ru49 4.03 5.33 13.01; Ru51 6.76 5.33 13.01; Ru57 5.39 7.51 13.79; Ru64 5.39 3.16 13.69; F65 5.39 7.27 15.67; H66 5.40 4.83 14.34"}, "notes_on_the_results": {"doubts": ["In r²SCAN+rVV10 this slab is slightly lower with weak magnetic moments, which are probably an artefact of the functional.", "The program warned of the electronic state or energy of the lowest product (changed spin, unconfirmed state)."]}, "run_times": ["search for the step's paths with the learned potential PET-MAD and D3(BJ) (66 atoms): 412 s on 16 vCPUs (Intel Xeon).", "starts for a second search with the learned potential PET-MAD and D3(BJ) (66 atoms): 150 s on 8 vCPUs (AMD EPYC).", "searches for saddles and their ends with a learned potential, and not DFT (66 atoms): 46 s on one shared H100.", "single points on a second search's paths with the learned potential PET-MAD and D3(BJ) (66 atoms): 56 s on 4 vCPUs (AMD EPYC).", "r²SCAN+rVV10 relaxation, with the learned potential PET-MAD choosing the steps, 17 runs (64 to 66 atoms): 145 to 2,880 s each on 16 vCPUs (AMD EPYC, AMD EPYC 9755, Intel Xeon, Intel Xeon 6975P-C, Intel Xeon Platinum 8488C).", "r²SCAN+rVV10 single point, with a search for lower electronic states, 23 runs (64 to 66 atoms): 1,222 to 5,820 s each on 16 vCPUs (AMD EPYC, AMD EPYC 9755, Intel Xeon, Intel Xeon 6975P-C).", "r²SCAN+rVV10 relaxation of a molecule in the DFT code, with the learned potential PET-MAD choosing the steps (2 atoms): 11 s on 8 vCPUs (AMD EPYC).", "r²SCAN+rVV10 single point of a molecule in the DFT code, with a search for lower electronic states (2 atoms): 17 s on 8 vCPUs (AMD EPYC).", "r²SCAN+rVV10 search for saddles and their ends in the DFT code, with the learned potential PET-MAD choosing the steps, 2 runs (66 atoms): 8,775 to 19,561 s each on 16 vCPUs (AMD EPYC, Intel Xeon).", "rev-vdW-DF2 single point, with a search for lower electronic states, 2 runs (64 to 66 atoms): 464 to 568 s each on 16 vCPUs (AMD EPYC 9755).", "RPBE single point, with a search for lower electronic states, 2 runs (64 to 66 atoms): 501 to 572 s each on 16 vCPUs (AMD EPYC 9755, Intel Xeon 6975P-C).", "rev-vdW-DF2 single point of a molecule in the DFT code, with a search for lower electronic states (2 atoms): 9 s on 8 vCPUs (AMD EPYC).", "RPBE single point of a molecule in the DFT code, with a search for lower electronic states (2 atoms): 6 s on 8 vCPUs (AMD EPYC).", "rev-vdW-DF2 single points on 3 structures in the DFT code, with a search for lower electronic states (66 atoms): 1,821 s on 16 vCPUs (Intel Xeon).", "RPBE single points on 3 structures in the DFT code, with a search for lower electronic states (66 atoms): 2,308 s on 16 vCPUs (Intel Xeon).", "r²SCAN+rVV10 force constants by finite differences in the DFT code, 4 runs (64 to 66 atoms): 1,834 to 3,401 s each on 16 vCPUs (AMD EPYC, AMD EPYC 9755, Intel Xeon).", "r²SCAN+rVV10 force constants by finite differences in the DFT code (2 atoms): 25 s on 8 vCPUs (AMD EPYC)."]}